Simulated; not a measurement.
{"formula": "Sc5CoNi2In2", "space_group": "P4/mbm", "property": "orbital make-up of the electronic states", "method": {"name": "r²SCAN, with Löwdin's projections of the states", "program": "our DFT code", "known_error": "In our tests on 61 crystals, our DFT code and VASP agreed within 0.05 eV on a centre and 1 point on a share nine times in ten, but another choice of orbitals often changes a share by 10 to 60% of itself, and typically moves a centre by 0.1 eV, or by 0.3 for an early metal's d and 0.7 for a metal's p."}, "notes": ["Our DFT code projects the states on free atoms' orbitals, made orthogonal by Löwdin's method, and our own script averages over energy, so counts and shares are approximate.", "A shell's centre is the mean energy of the middle 80% of its filled states, over all its element's atoms, and its marks are the means around their 10% and 90% points. Its count includes its share of the bonds, so a formally empty shell has one too.", "Energies are from the Fermi level, and states are counted down to −12 eV, or −17 for Sc 3d, In 5s and In 5p. A shell may have gaps between its marks, so its centre is a mean and needn't be a level. Weight in a distant band can pull a mark far out, and the centre too.", "Densities of states are of both spins, and are converged to about 5%, except beside narrow peaks and in dips. Those at the Fermi level are averaged over about 0.1 eV, so beside a steep edge they take in its tail.", "The rest of the states lies in shells that aren't named, such as most elements' outer s, or in no orbital, as between the atoms. Most metals' empty p shells aren't projected on, so their neighbours' counts and shares take in part of that weight.", "The d shell of Sc is wide enough to take in part of the neighbours' states, so its weight in the filled states and at the Fermi level can be too high.", "These states are calculated without spin–orbit coupling, which would split In 5p.", "The remaining notes are on the crystal's structure and ground state.", "r²SCAN puts the magnetic metals Cr, Fe and Co too low in energy beside many of their compounds, so one that has been made can seem unstable, most of all where that element is among its competing phases.", "r²SCAN can give a metal moments that are too large, or that the real one lacks, and can choose the wrong order."], "structure": {"cell": {"a": 10.801, "c": 3.205}, "sites": [["Sc", "2c", 0, 0.5, 0.5], ["Sc", "8j", 0.0641, 0.1953, 0.5], ["Co", "2a", 0, 0, 0], ["Ni", "4g", 0.3681, 0.8681, 0], ["In", "4g", 0.1764, 0.6764, 0]], "relaxed_in": "r²SCAN", "starting_structure": "a calculated one from the Alexandria database"}, "values": {"filled_shells": {"Sc 3d": {"electrons_per_atom": 1.9, "centre_eV": -1.86, "lower_mark_eV": -3.8, "upper_mark_eV": -0.3}, "Co 3d": {"electrons_per_atom": 7.9, "centre_eV": -1.98, "lower_mark_eV": -3.0, "upper_mark_eV": -1.0}, "Ni 3d": {"electrons_per_atom": 8.9, "centre_eV": -2.3, "lower_mark_eV": -2.9, "upper_mark_eV": -1.5}, "In 5s": {"electrons_per_atom": 1.2, "centre_eV": -5.98, "lower_mark_eV": -7.6, "upper_mark_eV": -2.7}, "In 5p": {"electrons_per_atom": 2.6, "centre_eV": -2.62, "lower_mark_eV": -5.5, "upper_mark_eV": -0.7}}, "states_at_the_fermi_level_per_eV_per_atom": 0.61, "mean_states_per_eV_per_atom_in_ranges_from_the_fermi_level": {"−1.5 to 0 eV": 0.77, "−0.3 to 0 eV": 0.54, "0 to 0.3 eV": 0.66, "0 to 1.5 eV": 0.81}, "shares_at_the_fermi_level_percent": {"Sc 3d": 57, "In 5p": 11, "Co 3d": 7, "Ni 3d": 6, "In 5s": 1, "the rest": 18}, "states_at_the_fermi_level_per_eV_per_atom_of_its_element": {"Sc 3d": 0.69, "Co 3d": 0.42, "Ni 3d": 0.18, "In 5s": 0.038, "In 5p": 0.32}}, "ground_state": {"method": "r²SCAN", "program": "our DFT code", "energy_above_hull_meV_per_atom": 90, "magnetic_order": "antiferromagnetic"}, "notes_on_the_results": {"notes": ["Within 1.5 eV of the Fermi level the density of states, per eV and atom and averaged over about 0.1 eV, is highest (1.32) at −1.25 eV. Within 1.5 eV of the Fermi level it is lowest (0.51) at −0.45 eV."]}, "run_times": {"this_property": ["Our DFT code, r²SCAN single point with density of states (20 atoms, 176 k-points, 720-point k-mesh for the density of states, spin-polarised): 4.8 min on 16 vCPUs (Intel Xeon)."]}}